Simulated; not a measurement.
{"formula": "YAm5N6", "space_group": "C2/m", "property": "band gap", "method": {"name": "HSE06, without phonons or spin–orbit coupling", "program": "dft"}, "notes": ["HSE06 exaggerates a metal's splitting of the spins, and can make a half-metal of one that really has no such gap, or no moments.", "The calculation keeps the crystal's symmetry, so it could miss a gap that needs orbitals or charges to order, or atoms to pair.", "The remaining notes are on the crystal's structure and ground state.", "Nearly all the compounds of Am from which the hull is built are copies of like elements' compounds, so a missing competing phase is likelier than usual.", "A partly filled 5f shell has several states in r²SCAN, and a calculation can end in one that is up to 0.1 eV per atom above the lowest, with another gap and another ranking of the magnetic orders. In our tests, r²SCAN's volumes for metals with moments on americium ran from 4 to 15% too large. In our tests against measurement, r²SCAN bound trivalent americium too weakly, by about 0.8 eV for each Am atom, and tetravalent by 0.4. So it can make americium divalent where it really isn't.", "The ground state's moments on americium are the spins alone, without the orbital moments that spin–orbit coupling brings. In trivalent americium, the usual kind, the orbital moment cancels the spin, so americium may really have no moment.", "DFT can miss strong correlation in the 5f bands of americium, so the real states at the Fermi level may be quite different.", "r²SCAN can give a metal moments that are too large, or that the real one lacks, and can choose the wrong order."], "caution": "Some of these results are doubtful; see the notes after them.", "values": {"band_gap_eV": 0.0, "gap_of_one_spin_eV": 1.96}, "structure": {"cell": {"a": 6.103, "b": 10.567, "c": 6.101, "beta": 109.46}, "sites": [["Y", "2a", 0, 0, 0], ["Am", "2d", 0, 0.5, 0.5], ["Am", "4g", 0, 0.3333, 0], ["Am", "4h", 0, 0.1669, 0.5], ["N", "4i", 0.2478, 0, 0.749], ["N", "8j", 0.2487, 0.1663, 0.2483]], "relaxed_in": "r²SCAN", "starting_structure": "a guess, made by putting other elements into another crystal's structure, with its cell estimated from like compounds, by learned potentials and a fit to DFT's volumes"}, "ground_state": {"method": "r²SCAN", "program": "dft", "energy_above_hull_meV_per_atom": 12, "band_gap_eV": 0.0, "band_gap_with_spin_orbit_eV": 0.0, "magnetic_order": "ferromagnetic"}, "notes_on_the_results": {"notes": ["It is a half-metal in HSE06: the minority spin has a gap of 1.96 eV, with the Fermi level about 1.6 eV above the gap's lower edge.", "In r²SCAN it is a half-metal too.", "The remaining notes are on the crystal's structure and ground state.", "Spin–orbit coupling takes the ground state's density of states at the Fermi level from 0.82 to 1.10 per eV per atom. So large a change may come from a sharp peak, and is then unreliable."], "on_the_method": {"known_error": "In our tests HSE06 and r²SCAN disagreed on which magnets are half-metals, as on Co₂MnSi and Co₂FeSi, and we have no test of one spin's gap against measurement."}}, "run_times": {"this_property": ["HSE06 single point with band energies, 2 runs (12 atoms, 84 k-points, bands at 16 k-points, spin-polarised): 15 to 48 min each on 16 vCPUs (Intel Xeon).", "PBEsol+U single point, 3 runs (12 atoms, 18 k-points, spin-polarised): 13 s to 2.1 min each on 4 vCPUs (Intel Xeon), summing to 2.5 min.", "PBEsol+U search for the lowest filling of the orbitals (12 atoms, 18 k-points, spin-polarised, light settings): 96 s on 4 vCPUs (Intel Xeon).", "HSE06 single point with band energies, with its SCF unconverged, 4 runs (12 atoms, 84 k-points, bands at 16 k-points, spin-polarised): 74 s to 4.8 min each on 16 vCPUs, summing to 14 min.", "Together these used 21 vCPU-hours."]}}